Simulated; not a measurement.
{"formula": "TaNi6Cu", "space_group": "P-6m2", "property": "optical response and colour of a metal", "method": {"name": "r²SCAN", "program": "dft", "known_error": "In our tests on 21 metals, its reflectance near 633 nm missed the measured one by 4 percentage points in the median, but by 19 to 28 in copper, TiN and AuAl₂, and in an earlier test by 38 in VN."}, "notes": ["The spectrum is that of independent particles, without local fields or spin–orbit coupling. The free electrons' damping isn't calculated, but taken as 0.1 eV. The transitions between bands are smeared by 0.1 eV, and their lifetimes, which would smooth peaks and dips, are left out.", "A reflectance is a flat surface's at normal incidence, and the colour is that of its mirror reflection in daylight. They and ε are means over polarisations. The film is free-standing and has that mean ε, and the sunlight is AM1.5G. The sphere is far smaller than the wavelength, and a value for a range is a mean over photon energy.", "The lowest plasmon is taken as the first energy at which ε₁ rises through zero with an ε₂ under 2, or under 5 if that zero is sharp. The strongest peak of energy loss can lie far higher. Over 8 eV ε₁ often grazes zero, so the plasmon can be many eV wide, and another zero could have counted. Its energy hasn't been tested against measurement."], "values": {"unscreened_plasma_energy_of_free_electrons_eV": 2.56, "polarisation_of_plasmon_and_onset": "none, as they are those of the mean ε", "lowest_plasmon_eV": 14.78, "interband_onset_eV": null, "reflectance_percent": {"450 nm": 58, "550 nm": 57, "633 nm": 63, "650 nm": 63}, "permittivity_at_633_nm": {"ε1": -5.3, "ε2": 29}, "interband_ε2": {"0.5 eV": 123, "0.75 eV": 66, "1 eV": 53, "1.25 eV": 47, "1.5 eV": 33, "2 eV": 27, "3 eV": 19, "5 eV": 9.6}, "plasmonic_quality_−ε1/ε2_at_633_nm": 0.18, "colour_CIELAB": {"L*": 81, "a*": 3, "b*": 1, "C*": 3}, "sunlight_absorbed_by_an_opaque_piece_percent": 37, "daylight_through_a_10_nm_film_percent": 18, "width_of_hyperbolic_range_eV": 0.0, "absorption_of_a_small_sphere_in_water_um2_per_um3": {"400 to 700 nm": 12, "700 to 1350 nm": 3.7}, "mean_interband_ε2_from_800_to_2500_nm": 58}, "structure": {"cell": {"a": 5.082, "c": 4.065}, "sites": [["Ta", "1a", 0, 0, 0], ["Ni", "3j", 0.4996, 0.5004, 0], ["Ni", "3k", 0.8273, 0.1727, 0.5], ["Cu", "1d", "1/3", "2/3", 0.5]], "relaxed_in": "r²SCAN", "starting_structure": "a calculated one from the Alexandria database"}, "ground_state": {"method": "r²SCAN", "program": "dft", "energy_above_hull_meV_per_atom": 70, "magnetic_order": "none"}, "notes_on_the_results": {"notes": ["The mean ε₁ first rises through zero at 0.16 eV, but with an ε₂ of 231 that is too damped to count as a plasmon. The lowest zero that is sharp, or has little loss, is the plasmon at 14.78 eV.", "The mean ε₂ of the transitions between bands is already over 1 at 0.3 eV, the lowest energy that is looked at, so no onset is given. A clear window, in which it stays under 1 just above the plasmon, is looked for only where the plasmon lies under 5 eV.", "The absorption of a small sphere of it in water has no strong, clear peak between 0.5 and 5 eV, but rises to 55 μm² per μm³ by 5 eV. The sphere's plasmon needs ε₁ near −3.5 and a small ε₂.", "From 0.91 eV to 1.26 eV, ε₁ is negative for one polarisation and positive for another, and that is the widest of several such stretches. But to count as hyperbolic it has to be larger in size than ε₂ in both, and no such range is 0.05 eV wide. Within that stretch it comes nearest at 1.12 eV, where ε is 9.2 + 47i across c and −19 + 49i along c."]}, "run_times": {"this_property": ["r²SCAN single point with independent-particle optics (8 atoms, 891 k-points, 137 bands, k·p interpolation between the k-points): 1.9 min on 4 vCPUs (Intel Xeon)."]}}